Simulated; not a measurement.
{"formula": "Sr3GaN3", "space_group": "P6_3/m", "property": "surface energy and band edges", "of": {"face": "(1 0 -1 1)", "termination": "Sr, with N at 0.49 Å beneath it as cut"}, "method": {"name": "r²SCAN on a slab, with HSE06 for the band edges that are marked so", "program": "dft", "known_error": "In our tests on ten faces, ionisation energies were on average 0.4 eV off in HSE06 and 0.8 in r²SCAN, and up to 1.1 and 1.7 too low (MgO), and seven faces' affinities 0.3 and 0.4 eV off on average, and up to 0.9 and 1.2; the surface energy is untested."}, "notes": ["The cut breaks 15.5 Sr–N (2.72 Å) bonds per nm², for the two new faces together.", "The slab is bare and stoichiometric. A learned potential (PET-OMat) chose its cut and starting positions, from which r²SCAN relaxed it, with its middle held. A reconstruction may have been missed."], "structure": {"cell": {"a": 7.57, "c": 5.408}, "sites": [["Sr", "6h", 0.358, 0.0719, 0.25], ["Ga", "2c", "1/3", "2/3", 0.25], ["N", "6h", 0.0956, 0.693, 0.25]], "relaxed_in": "r²SCAN", "starting_structure": "a measured one from the Crystallography Open Database", "slab": {"atoms": 70, "thickness_A": 20.9, "surface_cell": {"a": 7.57, "b": 9.3, "gamma": 66.0}}}, "values": {"surface_energy_J_per_m2": 0.88, "ionisation_energy_eV": 2.39, "electron_affinity_eV": 1.49, "ionisation_energy_hse06_eV": 2.69, "electron_affinity_hse06_eV": 1.26, "gap_at_face_eV": 0.89, "tensile_surface_stress_averaged_over_directions_N_per_m": -0.8, "outer_atoms_move_out_from_slab_middle_A": {"Sr": -0.18}}, "ground_state": {"method": "r²SCAN", "program": "dft", "energy_above_hull_meV_per_atom": 0, "magnetic_order": "none"}, "notes_on_the_results": {"notes": ["The remaining notes are on the crystal's structure and ground state.", "At its size, the gap in r²SCAN is typically 20 to 40% too narrow, by our tests, and can be under half the real one."]}, "run_times": {"this_property": ["The learned potential PET-OMat, first guess at the structure, which DFT may not use (14 atoms): 9 s on 4 vCPUs (AMD EPYC).", "The learned potential PET-OMat, screening and relaxations of candidate slabs, 3 runs (at most 128 atoms): from 61 s (1 face) to 4.6 min (13 faces) on 16 vCPUs (Intel Xeon), summing to 6.8 min.", "r²SCAN relaxation in a fixed cell, 2 runs (9 k-points, cell with vacuum, 4 steps): 31 s (28 atoms) and 42 s (42 atoms) on 4 vCPUs (Intel Xeon).", "r²SCAN relaxation in a fixed cell (28 atoms, 15 k-points, cell with vacuum, 6 steps): 3 s on one H100 GPU.", "r²SCAN single point, 4 runs: from 6 s (14 atoms, 112 k-points) to 42 s (42 atoms, 16 k-points, cell with vacuum) on 4 vCPUs, summing to 94 s.", "r²SCAN single point (28 atoms, 24 k-points, cell with vacuum): 12 s on 16 vCPUs (AMD EPYC).", "r²SCAN single point with band energies, 3 runs (cell with vacuum): from 24 s (42 atoms, 16 k-points, bands at 8 k-points) to 94 s (70 atoms, 16 k-points, bands at 17 k-points) on 16 vCPUs (AMD EPYC), summing to 2.8 min.", "r²SCAN single point with band energies (14 atoms, 80 k-points, bands at 1 k-point): 9 s on 4 vCPUs (AMD EPYC).", "HSE06 single point with band energies (14 atoms, 80 k-points, bands at 1 k-point): 24 s on 16 vCPUs (AMD EPYC).", "r²SCAN single point, 3 runs: from 16 s (28 atoms, 9 k-points, cell with vacuum) to 33 s (14 atoms, 144 k-points) on 4 vCPUs (AMD EPYC), summing to 72 s.", "r²SCAN single point, 4 runs (cell with vacuum): from 19 s (42 atoms, 6 k-points) to 59 s (70 atoms, 16 k-points) on 16 vCPUs (AMD EPYC), summing to 2.4 min.", "HSE06 single point, 3 runs (cell with vacuum): from 28 s (28 atoms, 9 k-points) to 1.9 min (42 atoms, 6 k-points) on 16 vCPUs (AMD EPYC), summing to 2.9 min.", "r²SCAN relaxation in a fixed cell, 3 runs (cell with vacuum): from 24 s (42 atoms, 15 k-points, 5 steps) to 42 s (70 atoms, 9 k-points, 5 steps) on 16 vCPUs (AMD EPYC), summing to 98 s.", "r²SCAN single point with band energies (14 atoms, 96 k-points, bands at 1 k-point): 9 s on 4 vCPUs (Intel Xeon Platinum 8488C).", "Together these used 4.8 vCPU-hours and 3 s of an H100.", "These runs were for 3 cuts of its faces together."]}}